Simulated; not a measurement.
{"formula": "Sr2ZnInO5", "space_group": "Cmc2_1", "property": "band gap and magnetic moments under pressure", "method": {"name": "r²SCAN, from cells of slightly less and more volume with the shape and atoms relaxed, at 0 K", "program": "dft", "known_error": "In our tests of r²SCAN on nine mostly stiff crystals without moments, the gap's dE/d ln V was on average 1.0 eV from the measured one and its dE/dP 7 meV per GPa, though a soft crystal's error per GPa can be many times that, and those tests say nothing of a magnet's slopes."}, "notes": ["The remaining notes are on the crystal's structure and ground state.", "Where the moments lie on non-metals, the gap in r²SCAN can be far narrower than a hybrid functional's.", "r²SCAN can choose the wrong magnetic order, or give one to a crystal that really has none."], "caution": "Some of these results are doubtful; see the notes after them.", "structure": {"cell": {"a": 3.423, "b": 13.757, "c": 10.379}, "sites": [["Sr", "4a", 0, 0.1191, 0], ["Sr", "4a", 0, 0.1303, 0.3854], ["Zn", "4a", 0, 0.4903, 0.2047], ["In", "4a", 0, 0.2006, 0.6751], ["O", "4a", 0, 0.0445, 0.6332], ["O", "4a", 0, 0.295, 0.0377], ["O", "4a", 0, 0.3202, 0.3162], ["O", "4a", 0, 0.3569, 0.6946], ["O", "4a", 0, 0.4873, 0.3944]], "relaxed_in": "r²SCAN", "starting_structure": "a calculated one from the Alexandria database"}, "values": {"gap_slope_with_pressure_meV_per_GPa": 0.5, "gap_slope_with_log_volume_eV": -0.06, "least_direct_gap_slope_with_log_volume_eV": -0.06, "log_moment_slope_with_log_volume": 0.15, "hydrostatic_bulk_modulus_GPa": 115}, "ground_state": {"method": "r²SCAN", "program": "dft", "energy_above_hull_meV_per_atom": 97, "band_gap_eV": 0.55, "magnetic_order": "ferromagnetic", "kind_of_order_is_decided_in_this_method": false}, "notes_on_the_results": {"notes": ["With 2% less and more volume (steps of 0.02 in ln V), and the shape and atoms relaxed, in the same magnetic order, the pressure changes by +2.41 and −2.18 GPa, which is a bulk modulus of 115 GPa. Each 1% of volume changes a by 0.27%, b by 0.24% and c by 0.49%.", "The r²SCAN gap changes by 0 meV when squeezed and by −2 meV when stretched, so dE/d ln V is −0.06 eV and dE/dP is 0.5 meV per GPa. The two sides differ, so that slope is rough.", "The gap stays direct, so the least direct gap has nearly the same slope.", "The integral of the spin density's size, which is 0.13 μB per atom, changes by −0.29% when squeezed and by +0.30% when stretched, so d ln m/d ln V is 0.15. The net moment doesn't change.", "A slope of under 1 eV in the volume is within the method's error, so even its sign is unsure.", "The remaining notes are on the crystal's structure and ground state.", "The magnetic order is undecided, since the lowest states are too close to rank with confidence.", "The gap depends on the order: in r²SCAN and on the same k-points, another state, with opposed spins and no net moment, has a gap that is 0.16 eV wider."]}, "run_times": {"this_property": ["r²SCAN relaxation in a fixed cell, 6 runs (18 atoms, 180 k-points, spin-polarised): from 27 s (3 steps) to 2.0 min (7 steps) on 16 vCPUs, summing to 7.0 min.", "r²SCAN single point with band energies, 3 runs (18 atoms, 180 k-points, bands at 31 k-points, spin-polarised): 21 to 48 s each on 16 vCPUs, summing to 92 s.", "Together these used 2.3 vCPU-hours."]}}